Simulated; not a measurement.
{"formula": "Y3Mg2Au3In", "space_group": "Amm2", "property": "surface energy and work function", "of": {"face": "(1 3 1)", "terminations": ["half a plane of MgAu, with Y at 0.50 Å beneath it as cut", "half a plane of MgAu, with 2 Au at 1.42 Å beneath it as cut"]}, "method": {"name": "r²SCAN on a slab", "program": "dft", "known_error": "In our r²SCAN tests, work functions were 0.2 eV too low on average and up to 0.7 (37 faces of 16 crystals), and five elements' mean surface energies within 21% of measurement; compounds' are untested."}, "notes": ["The surface stress is rough: in our test on one face of a metal, it went from 0.8 to 1.9 N/m with the mesh and the thickness.", "The cut leaves half of one plane on each side, and a face that ends in a whole plane can have very different values.", "The slab's two sides differ, so its energy and stress are their means, and any pair of numbers is in the order of the terminations.", "The slab is bare and stoichiometric. A learned potential (PET-OMat) chose its cut and starting positions, from which r²SCAN relaxed it, with its middle held. A reconstruction may have been missed, and no other thickness was tried.", "The values leave out spin–orbit coupling."], "caution": "Some of these results are doubtful; see the notes after them.", "structure": {"cell": {"a": 4.048, "b": 13.144, "c": 7.668}, "sites": [["Y", "2a", 0, 0, 0], ["Y", "4d", 0, 0.2027, 0.3788], ["Mg", "4e", 0.5, 0.1241, 0.7093], ["Au", "2a", 0, 0, 0.6012], ["Au", "4e", 0.5, 0.1699, 0.0791], ["In", "2b", 0.5, 0, 0.3348]], "relaxed_in": "r²SCAN", "starting_structure": "a guess, made by putting other elements into another crystal's structure, and relaxing or resizing it with learned potentials", "slab": {"atoms": 72, "thickness_A": 11.1, "surface_cell": {"a": 8.67, "b": 17.24, "gamma": 80.0}}}, "values": {"mean_surface_energy_J_per_m2": 1.15, "work_function_eV": [3.63, 3.59], "mean_tensile_surface_stress_averaged_over_directions_N_per_m": 0.7, "outer_atoms_move_out_from_slab_middle_A": [{"Mg": -0.06, "Au": -0.18}, {"Mg": -0.04, "Au": -0.25}]}, "ground_state": {"method": "r²SCAN", "program": "dft", "energy_above_hull_meV_per_atom": 0, "magnetic_order": "none"}, "notes_on_the_results": {"notes": ["Relaxing forms new Y–Au bonds of 3.02 Å in place of severed ones.", "It moves Au atoms by up to 1.6 Å, so the values are of a face that has rearranged, and may no longer end as it was cut.", "The cut breaks 10.2 Y–Au (3.04 to 3.16 Å), 9.5 Y–Mg (3.31 to 3.42 Å), 5.4 Mg–Au (2.73 to 2.90 Å), 4.1 Y–In (3.27 to 3.36 Å), 2.7 Au–In (2.88 to 2.97 Å), 0.7 Mg–In (3.30 Å) and 0.7 Mg–Mg (3.26 Å) bonds per nm², for the two new faces together.", "Another cut of this face gives 1.07 J/m², as the mean of its two sides."]}, "run_times": {"this_property": ["The learned potential PET-OMat, first guess at the structure, which DFT may not use (9 atoms): 11 s on 4 vCPUs (AMD EPYC).", "The learned potential PET-OMat, screening and relaxations of candidate slabs, 3 runs (at most 112 atoms): from 30 s (1 face) to 3.2 min (12 faces) on 16 vCPUs, summing to 4.8 min.", "r²SCAN relaxation in a fixed cell, 6 runs (cell with vacuum): from 34 s (18 atoms, 45 k-points, 4 steps) to 12 min (72 atoms, 15 k-points, 6 steps) on 16 vCPUs (Intel Xeon), summing to 20 min.", "r²SCAN single point, 11 runs: from 41 s (9 atoms, 1,120 k-points) to 7.7 min (72 atoms, 28 k-points, cell with vacuum) on 16 vCPUs (Intel Xeon), summing to 26 min.", "Together these used 13 vCPU-hours.", "These runs were for 6 cuts of its faces together."]}}